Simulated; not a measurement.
{"material": "amorphous SiO₂/largely crystalline HfO₂ with an oxide layer of 50% Ce and 50% Dy", "family": "dipole layers between amorphous silica and largely crystalline hafnia", "design": {"dopant": "Ce", "codopant": "Dy", "share": 50}, "added_cations_1e14_per_cm2": {"Ce": 3.63, "Dy": 3.63}, "method": "Learned potentials made this structure. NEP89 quenched the two films, and PET-MAD relaxed them, and then, with every mass set to 25 u, melted the middle of the stack at 5000 K, held it at 3200 K for 4.5 ps, cooled it to 1400 K in 9 ps and then to 100 K, and relaxed it. r²SCAN in our DFT code at 500 eV (PAW, Γ point, dipole correction) then relaxed it for up to 12 steps, towards 0.12 eV/Å. Atoms tagged 0 stayed where the potentials put them, and those tagged 2 moved as one body. The undoped stacks' and crystalline oxides' values were calculated beforehand in our DFT code, with the same PAW files. A threshold shift is the vacuum step of a blank, which is the same stack with a layer of HfO₂, less this stack's. The learned potential is poor for open 4f shells, so it melted Y in place of Dy, and only the DFT relaxation tells the two apart. There Dy is trivalent, with its 4f electrons held in the core, so their levels are left out of the gap.", "check_against_measurements": "This method missed its check: for six elements, differences between mean shifts were 0.32 V off, where 0.25 was allowed and predicting no change gives 0.44. That supports a large change's direction, and not its size. The other quantities are unchecked. No measured shift was compared for Ce. Measured with Dy alone, in other stacks: about −0.25 V from a 1 nm cap, of which an unknown share reached the interface (Van Elshocht et al., Journal of Vacuum Science and Technology B 27, 209, 2009).", "limits": "There is no silicon channel, gate metal or fixed charge, and the layer was put at the interface by hand. The potentials have no explicit long-range electrostatics. PET-MAD's energies favour large dipoles more than r²SCAN's do, so it probably exaggerates differences between layers. The slab's free faces can set its gap. The melt's height is fixed by an assumed volume for each oxide, which the added thickness mostly repeats.", "note": "This is one small glass. Its step scatters from glass to glass by 0.6 to 1.2 V, depending on the layer, so only the mean of many is a prediction. A state's shares are as our DFT code divides it among the atoms, and another division would give other shares.", "caution": "Some of these results are doubtful; see the notes after them.", "zero_of_the_shifts": "The blank only adds HfO₂ to HfO₂, which should shift nothing, yet its vacuum step lies 0.26 ± 0.05 V from that of the stack with no layer, for an unknown cause. So the zero of these shifts is unsure by about that much, and those from the blank were mostly more negative than the measured ones.", "threshold_shift_of_all_cells_V": {"mean": -0.493, "standard_error": 0.064, "cells": 121, "mean_from_the_stack_with_no_layer": -0.224}, "r2SCAN": {"vacuum_step_hafnia_less_silica_eV": -0.249, "slab_gap_eV": 0.539, "highest_filled_state_shares": {"Si": 0.0, "O": 0.94, "Hf": 0.06, "Ce": 0.0, "Dy": 0.0}, "lowest_empty_state_shares": {"Si": 0.0, "O": 0.02, "Hf": 0.0, "Ce": 0.97, "Dy": 0.0}, "threshold_shift_V": -1.683, "largest_force_left_eV_per_angstrom": 0.106, "dopants": {"Ce": {"effective_coordination_number": 4.38, "oxygen_bond_angstrom": 2.184, "share_of_its_oxygens_on_Si": 0.27, "share_of_its_oxygens_on_Hf": 0.53}, "Dy": {"effective_coordination_number": 5.48, "oxygen_bond_angstrom": 2.273, "share_of_its_oxygens_on_Si": 0.47, "share_of_its_oxygens_on_Hf": 0.41}}, "Si_O_Si_bridges": 43, "oxygens_on_one_Si": 10, "O_O_bonds": 0}, "structure_from_the_learned_potentials": {"cell_angstrom": [10.5, 10.5, 29.0], "elements": "Si O O O O Si Si O O O Si O Si O O Si Si O Si Si O O O O O O O Si O O Si O O O O O O O Si O Si Si O O Si O Si O O O O Si O O O O Si O O O Si O O Si O O Si O O Si Si Si O Hf Hf O O O O O O O O Hf O Hf O O O O O Hf O Hf O Hf O O O O O Hf Hf O O Hf Hf O O O O O Hf Hf O O O O Hf Hf O O O O Hf Hf O O O O Hf Hf O O Hf Hf O Hf Hf O O O Hf O O O O O O Ce O O O O Ce Ce Dy O O O O Dy Ce O Dy Dy", "tags": "0000010110110111001010101011001011000011011001010110110111100001101001002212221211111122212121211221211122121112221111221221121112222221122122111111111111111111111111", "positions_angstrom": [[2.89, 8.423, 5.605], [7.888, 6.806, 5.953], [8.286, 2.009, 6.931], [9.665, 8.575, 5.457], [4.387, 8.602, 5.029], [3.623, 0.551, 14.04], [6.776, 9.222, 8.486], [4.356, 3.978, 9.19], [8.768, 3.297, 20.368], [8.072, 8.752, 7.622], [0.493, 7.26, 13.465], [8.29, 6.993, 10.363], [1.938, 3.24, 6.672], [1.342, 0.275, 10.379], [10.027, 2.237, 10.865], [9.176, 5.757, 9.714], [1.843, 8.073, 8.146], [3.144, 2.26, 6.192], [4.111, 8.574, 10.16], [1.388, 6.0, 6.146], [7.094, 10.383, 9.529], [4.971, 0.527, 5.439], [3.637, 3.647, 18.148], [1.742, 9.541, 5.247], [8.629, 4.422, 10.436], [8.966, 5.626, 8.141], [2.603, 8.147, 9.574], [9.371, 3.517, 11.628], [0.643, 9.047, 7.604], [0.4, 2.81, 6.367], [10.407, 0.924, 10.022], [2.182, 4.626, 5.909], [2.766, 0.653, 12.624], [9.684, 10.324, 17.591], [7.006, 9.18, 5.194], [5.868, 2.868, 5.884], [1.496, 6.551, 7.678], [10.315, 5.756, 5.849], [2.774, 0.686, 11.018], [5.646, 8.252, 9.426], [8.16, 8.385, 6.028], [7.824, 10.352, 10.986], [5.914, 2.285, 10.456], [10.125, 0.452, 5.977], [8.85, 5.644, 6.518], [0.203, 6.056, 10.11], [0.329, 9.528, 6.067], [3.945, 10.158, 10.493], [4.987, 1.571, 7.943], [0.185, 4.346, 12.101], [1.499, 6.555, 12.375], [9.874, 1.693, 6.949], [1.879, 6.711, 16.862], [9.368, 10.292, 10.532], [2.157, 7.042, 5.169], [4.318, 7.567, 11.404], [8.368, 7.586, 11.925], [2.375, 4.748, 10.625], [7.441, 6.592, 12.778], [5.635, 9.435, 7.359], [4.702, 1.822, 6.35], [6.578, 3.609, 8.245], [3.113, 8.473, 7.222], [1.099, 5.429, 11.329], [7.469, 8.948, 11.798], [1.97, 3.516, 8.256], [2.847, 3.586, 9.626], [10.328, 1.296, 8.433], [8.047, 4.34, 6.053], [5.462, 2.744, 9.032], [7.188, 3.207, 6.775], [5.518, 9.542, 5.746], [3.525, 2.11, 22.143], [0.024, 0.64, 23.536], [5.275, 7.601, 18.472], [7.021, 2.109, 22.148], [5.27, 4.597, 23.913], [5.276, 7.038, 23.964], [5.31, 3.659, 20.188], [5.277, 9.846, 23.909], [8.617, 8.643, 20.307], [0.346, 3.459, 17.907], [5.254, 8.794, 20.199], [3.442, 10.196, 19.702], [1.833, 3.258, 20.366], [0.051, 4.101, 19.761], [0.022, 4.638, 21.956], [0.019, 7.361, 22.151], [0.03, 9.889, 21.952], [9.127, 5.582, 19.51], [1.777, 9.844, 23.907], [7.014, 10.225, 19.855], [3.522, 4.638, 21.957], [5.287, 2.235, 18.467], [0.023, 2.112, 22.15], [8.672, 7.318, 18.659], [4.936, 6.848, 16.625], [3.523, 7.359, 22.153], [8.771, 4.597, 23.912], [9.005, 6.669, 16.85], [7.027, 7.357, 22.145], [3.325, 4.594, 19.861], [1.945, 7.396, 18.78], [0.068, 8.118, 18.713], [1.777, 1.785, 23.959], [3.526, 0.639, 23.534], [7.952, 10.182, 16.744], [8.769, 7.042, 23.971], [7.011, 3.561, 18.089], [3.73, 0.982, 18.055], [7.557, 1.147, 15.333], [3.529, 9.884, 21.953], [7.023, 5.891, 23.54], [8.771, 3.227, 22.438], [1.475, 5.614, 19.553], [6.37, 4.517, 15.027], [5.238, 2.692, 16.416], [3.45, 6.084, 14.588], [7.022, 0.642, 23.539], [8.772, 8.477, 22.436], [7.108, 8.807, 18.149], [1.77, 4.594, 23.912], [8.777, 9.85, 23.904], [6.746, 6.358, 19.096], [7.29, 3.05, 16.098], [1.772, 8.475, 22.436], [8.741, 0.653, 20.009], [1.972, 8.746, 20.337], [3.477, 8.773, 18.122], [5.271, 1.79, 23.966], [5.272, 3.229, 22.438], [5.276, 8.475, 22.437], [1.767, 7.036, 23.965], [7.024, 9.887, 21.955], [0.018, 5.89, 23.541], [7.27, 4.547, 19.805], [3.868, 6.431, 19.323], [1.774, 3.227, 22.436], [3.52, 5.889, 23.543], [5.247, 0.856, 20.052], [8.771, 1.79, 23.965], [7.024, 4.635, 21.957], [10.318, 10.049, 19.594], [2.148, 3.699, 15.864], [7.348, 0.823, 12.139], [5.186, 4.654, 12.183], [4.993, 1.422, 13.762], [1.389, 8.286, 14.303], [1.548, 0.564, 19.238], [3.179, 7.925, 15.478], [9.813, 7.941, 12.502], [10.187, 6.203, 14.381], [4.346, 9.553, 14.221], [8.305, 3.317, 12.761], [4.213, 4.617, 15.884], [2.012, 1.959, 17.189], [0.329, 5.082, 16.254], [2.689, 0.839, 15.318], [7.536, 8.847, 15.257], [6.806, 0.858, 17.978], [2.981, 2.184, 10.419], [6.516, 10.126, 13.871], [5.75, 6.054, 11.052], [8.869, 4.181, 15.768], [6.243, 2.742, 12.514], [7.976, 6.173, 15.012]]}, "structure_after_r2SCAN": {"cell_angstrom": [10.5, 10.5, 29.0], "elements": "Si O O O O Si Si O O O Si O Si O O Si Si O Si Si O O O O O O O Si O O Si O O O O O O O Si O Si Si O O Si O Si O O O O Si O O O O Si O O O Si O O Si O O Si O O Si Si Si O Hf Hf O O O O O O O O Hf O Hf O O O O O Hf O Hf O Hf O O O O O Hf Hf O O Hf Hf O O O O O Hf Hf O O O O Hf Hf O O O O Hf Hf O O O O Hf Hf O O Hf Hf O Hf Hf O O O Hf O O O O O O Ce O O O O Ce Ce Dy O O O O Dy Ce O Dy Dy", "tags": "0000010110110111001010101011001011000011011001010110110111100001101001002212221211111122212121211221211122121112221111221221121112222221122122111111111111111111111111", "positions_angstrom": [[2.89, 8.423, 5.605], [7.888, 6.806, 5.953], [8.286, 2.009, 6.931], [9.665, 8.575, 5.457], [4.387, 8.602, 5.029], [3.622, 0.361, 13.933], [6.776, 9.222, 8.486], [4.375, 3.939, 9.172], [8.842, 2.862, 20.172], [8.072, 8.752, 7.622], [0.438, 7.094, 13.467], [8.281, 6.905, 10.336], [1.938, 3.24, 6.672], [1.378, 0.212, 10.261], [10.033, 2.091, 10.909], [9.219, 5.714, 9.701], [1.843, 8.073, 8.146], [3.144, 2.26, 6.192], [4.132, 8.583, 10.127], [1.388, 6.0, 6.146], [7.094, 10.377, 9.531], [4.971, 0.527, 5.439], [3.648, 3.166, 17.988], [1.742, 9.541, 5.247], [8.755, 4.321, 10.351], [8.966, 5.626, 8.141], [2.63, 8.115, 9.565], [9.458, 3.45, 11.576], [0.643, 9.047, 7.604], [0.4, 2.81, 6.367], [10.418, 0.838, 9.992], [2.182, 4.626, 5.909], [2.718, 0.509, 12.551], [9.708, 9.79, 17.427], [7.006, 9.18, 5.194], [5.868, 2.868, 5.884], [1.496, 6.551, 7.678], [10.315, 5.756, 5.849], [2.773, 0.653, 10.957], [5.654, 8.231, 9.406], [8.16, 8.385, 6.028], [7.866, 10.297, 10.967], [5.95, 2.279, 10.47], [10.125, 0.452, 5.977], [8.85, 5.644, 6.518], [0.238, 6.062, 10.076], [0.329, 9.528, 6.067], [3.975, 10.172, 10.402], [4.987, 1.571, 7.943], [0.324, 4.238, 11.966], [1.497, 6.547, 12.331], [9.874, 1.693, 6.949], [1.954, 6.278, 16.676], [9.397, 10.172, 10.47], [2.157, 7.042, 5.169], [4.347, 7.603, 11.402], [8.3, 7.48, 11.897], [2.476, 4.824, 10.552], [7.306, 6.463, 12.657], [5.635, 9.435, 7.359], [4.702, 1.822, 6.35], [6.578, 3.609, 8.245], [3.113, 8.473, 7.222], [1.16, 5.421, 11.265], [7.46, 8.873, 11.734], [1.97, 3.516, 8.256], [2.866, 3.577, 9.613], [10.328, 1.296, 8.433], [8.047, 4.34, 6.053], [5.492, 2.719, 9.046], [7.188, 3.207, 6.775], [5.518, 9.542, 5.746], [3.602, 1.632, 21.95], [0.101, 0.161, 23.343], [5.365, 7.149, 18.274], [7.097, 1.631, 21.954], [5.346, 4.119, 23.719], [5.352, 6.56, 23.77], [5.374, 3.206, 20.003], [5.353, 9.368, 23.716], [8.679, 8.191, 20.104], [0.403, 3.055, 17.718], [5.3, 8.332, 19.992], [3.544, 9.72, 19.521], [1.9, 2.792, 20.154], [0.117, 3.677, 19.598], [0.098, 4.159, 21.762], [0.096, 6.882, 21.957], [0.107, 9.41, 21.758], [9.203, 5.125, 19.232], [1.854, 9.365, 23.714], [7.107, 9.78, 19.686], [3.599, 4.16, 21.764], [5.353, 1.79, 18.328], [0.099, 1.634, 21.956], [8.731, 6.893, 18.454], [5.052, 6.384, 16.412], [3.6, 6.88, 21.96], [8.847, 4.119, 23.718], [8.986, 6.322, 16.614], [7.104, 6.878, 21.951], [3.395, 4.145, 19.698], [2.035, 6.929, 18.596], [0.15, 7.614, 18.55], [1.854, 1.307, 23.766], [3.602, 0.161, 23.341], [7.986, 9.754, 16.562], [8.846, 6.563, 23.777], [7.053, 3.141, 17.928], [3.818, 0.523, 17.901], [7.602, 0.786, 15.172], [3.606, 9.405, 21.759], [7.1, 5.412, 23.346], [8.848, 2.749, 22.245], [1.559, 5.177, 19.412], [6.381, 3.992, 14.694], [5.274, 2.32, 16.28], [3.496, 5.781, 14.393], [7.099, 0.163, 23.345], [8.849, 7.999, 22.242], [7.147, 8.38, 17.95], [1.847, 4.115, 23.718], [8.854, 9.372, 23.71], [6.823, 5.932, 18.934], [7.301, 2.644, 15.954], [1.849, 7.996, 22.242], [8.832, 0.195, 19.828], [2.066, 8.288, 20.132], [3.564, 8.311, 17.893], [5.347, 1.312, 23.772], [5.349, 2.751, 22.244], [5.353, 7.997, 22.243], [1.843, 6.557, 23.772], [7.1, 9.408, 21.761], [0.095, 5.411, 23.348], [7.349, 4.12, 19.632], [3.955, 5.941, 19.062], [1.85, 2.749, 22.242], [3.597, 5.41, 23.35], [5.334, 0.402, 19.897], [8.848, 1.312, 23.772], [7.101, 4.156, 21.763], [10.394, 9.558, 19.413], [2.206, 3.427, 15.714], [7.432, 0.763, 12.135], [5.157, 4.533, 12.095], [4.978, 1.238, 13.626], [1.293, 8.079, 14.387], [1.608, 0.093, 19.018], [3.224, 7.58, 15.332], [9.72, 7.785, 12.549], [10.187, 5.884, 14.229], [4.31, 9.359, 14.121], [8.383, 3.358, 12.72], [4.202, 4.25, 15.735], [2.073, 1.59, 17.138], [0.344, 4.711, 16.096], [2.692, 0.666, 15.207], [7.471, 8.529, 15.042], [6.876, 0.443, 17.799], [2.943, 2.193, 10.445], [6.49, 9.915, 13.746], [5.625, 5.977, 11.035], [8.857, 3.829, 15.64], [6.318, 2.677, 12.584], [7.977, 5.726, 14.812]]}, "notes_on_the_results": {"known_limit": "Where our DFT code holds a lanthanide's 4f shell in the core, it uses pslibrary's PAW files with an added f projector. That projector was set by agreement with VASP, so a repeat in VASP isn't wholly independent. "}, "run_times": ["melt and quench of 2 cells with the learned potential PET-MAD, 64 runs (166 atoms): 2,069 to 6,482 s each on 4 vCPUs (AMD EPYC, Intel Xeon).", "r²SCAN relaxation in our DFT code, 128 runs (166 atoms): 449 to 12,205 s each on 16 vCPUs (AMD EPYC, Intel Xeon).", "HSE06 single point in our DFT code, 3 runs (166 atoms): 586 to 864 s each on 16 vCPUs (AMD EPYC, Intel Xeon)."]}